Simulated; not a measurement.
{"formula": "Ca6RhPd", "space_group": "C2/m", "property": "plasma frequency and Fermi velocity", "method": {"name": "r²SCAN+rVV10", "program": "The DFT code and BoltzTraP2 26.3.1", "known_error": "In our tests on 28 metals, its plasma frequencies missed the measured ones by 13% in the median and were mostly too high, most of all in the magnets Fe and FeSn, at 1.7 and 2.6 times the measured."}, "notes": ["BoltzTraP2 interpolated the bands from 1672 irreducible k-points. The sums over the Fermi surface are at 300 K, without spin–orbit coupling. The plasma frequency is Drude's, unscreened. All electrons are taken to have one mean free path λ, which isn't calculated. Correlations that make electrons heavier are left out.", "These are the figures of the magnetic order that is given, and can change much with that order."], "caution": "The crystal's structure or ground state is in some doubt; see the notes after the results.", "values": {"plasma_frequency_eV": 2.68, "rms_fermi_velocity_1e5_m_per_s": 4.07, "resistivity_times_mean_free_path_1e-16_ohm_m2": 30.2, "lowest_plasma_frequency_eV": 2.34, "highest_plasma_frequency_eV": 3.04, "resistivity_times_mean_free_path_along_best_axis_1e-16_ohm_m2": 23.8, "resistivity_times_mean_free_path_along_worst_axis_1e-16_ohm_m2": 38.4, "spin_polarisation_of_current_percent": -11}, "structure": {"cell": {"a": 6.948, "b": 11.719, "c": 6.946, "beta": 107.53}, "sites": [["Ca", "4i", 0.2479, 0, 0.7553], ["Ca", "8j", 0.2424, 0.1629, 0.2447], ["Rh", "2a", 0, 0, 0], ["Pd", "2d", 0, 0.5, 0.5]], "relaxed_in": "r²SCAN+rVV10", "starting_structure": "a calculated one from the Alexandria database"}, "ground_state": {"method": "r²SCAN+rVV10", "program": "dft", "energy_above_hull_meV_per_atom": 68, "magnetic_order": "ferromagnetic", "kind_of_order_is_decided_in_this_method": false}, "notes_on_the_results": {"notes": ["The plasma frequency is 3.04 eV at 8° from [101], 2.62 at 8° from [10−1] and 2.34 along b, with a root mean square of 2.68.", "The resistivity times λ is 23.8 × 10⁻¹⁶ Ω m² at 6° from [101], 32.0 at 6° from [10−1] and 38.4 along b, with a harmonic mean of 30.2.", "The mean plasma frequency is 1.78 eV for the majority spin and 2.00 eV for the minority spin, which add in squares. In these sums the two spins have 0.28 and 0.28 states per eV and atom, with root-mean-square velocities of 3.84 and 4.29 × 10⁵ m/s. With one relaxation time, the current's spin polarisation is 11%, in favour of the minority spin.", "The remaining notes are on the crystal's structure and ground state.", "The magnetic order is undecided, since no order with opposed spins was tried. DFT often gives a metal weak moments that the real one lacks, so this one's may not be real."]}, "run_times": {"this_property": ["r²SCAN+rVV10 single point with band energies, 8 runs (8 atoms, 336 k-points, spin-polarised): from 57 s (bands at 86 k-points) to 1.7 min (bands at 320 k-points) on 16 vCPUs, summing to 10 min.", "BoltzTraP2, band interpolation and Boltzmann transport, 4 runs (8 atoms, 11 bands): from 3 s (86 irreducible k-points) to 20 s (1,672 irreducible k-points) on 4 vCPUs (AMD EPYC), summing to 33 s.", "Together these used 2.8 vCPU-hours."]}}